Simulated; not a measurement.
{"formula": "K2Ge(OH)6", "space_group": "R-3", "property": "Bader charges", "method": {"name": "r²SCAN, with Bader's analysis of the density", "program": "our DFT code", "known_error": "In our tests on over 100 crystals, our DFT code's and VASP's mean charges of an element differed by 0.01 e in the median, and by about 0.3 e at most, in perchlorates, where our DFT code's match a calculation with all the electrons."}, "notes": ["A Bader charge is not an oxidation state: in a salt it's usually smaller, and in an alloy it also counts how the atoms share the space.", "Our own script averages the atoms' charges, and gives any maximum of the density on a bond between two like atoms of a non-metal or metalloid to those atoms.", "The remaining notes are on the crystal's structure and ground state.", "The gap in r²SCAN is typically 20 to 30% too narrow, by our tests."], "values": {"mean_charges_e": {"K": 0.86, "Ge": 2.55, "O": -1.29, "H": 0.58}, "mean_basin_volumes_Å3": {"K": 18.0, "Ge": 6.2, "O": 15.2, "H": 2.0}}, "structure": {"cell": {"a": 6.39, "c": 12.329}, "sites": [["K", "6c", 0, 0, 0.2889], ["Ge", "3a", 0, 0, 0], ["O", "18f", 0.0572, 0.4722, 0.7547], ["H", "18f", 0.0226, 0.5785, 0.7981]], "relaxed_in": "r²SCAN", "starting_structure": "a calculated one, made by putting other elements into a structure from the Materials Project or the Crystallography Open Database and relaxing it with the learned potential PET-OMat"}, "ground_state": {"method": "r²SCAN", "program": "our DFT code", "energy_above_hull_meV_per_atom": 0, "magnetic_order": "none"}, "run_times": {"this_property": ["Our DFT code, r²SCAN single point with Bader charges (15 atoms, 7×7×7 k-mesh): 15 s on 4 vCPUs (AMD EPYC)."]}}